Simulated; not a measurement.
{"material": "amorphous Si₀.₉Mg₀.₁O₁.₉ on GaN", "family": "amorphous insulators on GaN and silicon carbide", "design": {"channel": "GaN", "host": "Si", "guest": "Mg", "share": 0.1, "nitrogen": 0}, "what": "band alignment of amorphous Si₀.₉Mg₀.₁O₁.₉ on GaN(0001)", "method": "The line-up is the mean of 10 stacks in r²SCAN, and the insulator's edges are the median of 6 vibrating cells in dielectric-dependent PBE0. All were quenched with the learned potential PET-MAD. The channel's edges are HSE06's, with spin–orbit coupling. The code is our DFT code, but for the channel's lattice and spin–orbit shift and the permittivity, which are VASP's. The interfaces are abrupt, with no interlayer. A stack has a gap if r²SCAN gives it over 0.3 eV at its one k-point. The others are averaged in, and the barriers are unsound if they are the majority. The optical permittivity is from r²SCAN in VASP.", "check_against_measurements": {"summary": "Barriers for holes were compared with 18 photoemission values from three groups, mostly of simple oxides on GaN. A change of insulator within one group's values was 0.63 eV off, against 1.03 eV for predicting no change, but among the metal oxides alone it was hardly better than predicting no change. Barriers for electrons failed the same check (1.6 eV off, no better than no change), and oxynitrides, the interface's own dipole and the other properties are unchecked.", "properties": {"barrier for holes": {"bar": "missed, with an error in a change of 0.63 eV, where 0.5 was allowed and predicting no change gives 1.03", "least_change_taken_as_resolved": "0.65 eV"}}, "failed": {"barrier for electrons": "an error in a change of 1.63 eV, against a bar of 0.50 and 1.60 for predicting no change"}}, "known_limit": "Against 12 measured cases on GaN and SiC, ten of this method's conduction edges were within about 0.8 eV, as often high as low. MgO's was about 3 eV too low, and that of an oxide of Al and Ti 1.5 eV too high. So a change in the barrier for electrons between insulators was no better than predicting none.", "caveats": ["By our own rule, a cell is partly crystallised if its cations' strongest Bragg peak is over half a perfect crystal's. Glassy ones have 0.15 to 0.4 of it, and some lie between.", "The hybrid's gaps of these glasses can miss those of real films by about 2 eV either way. Silica's is 9.9 eV against a measured 8.9 (Afanas'ev and Stesmans, 2000), and MgO's barriers on GaN are 2.3 eV for holes and 0.1 for electrons, against a measured 1.2 and 2.8 (Supardan and colleagues, 2019)."], "against_photoemission": "This very pair wasn't compared. In the check's SiO₂ on GaN, the barrier for holes is within 0.1 eV of the median of 2 series of measurements (whose values span 1.2 eV). This design may miss by another amount.", "percent_of_stacks_with_a_gap": 100.0, "channel_gap_ev": 3.154, "values": {"electron_barrier_ev": 3.868, "hole_barrier_ev": 1.845, "insulator_gap_ev": 8.867, "density_g_cm3": 2.335, "optical_permittivity": 2.215}, "standard_errors_of_sampling": {"electron_barrier_ev": 0.163, "hole_barrier_ev": 0.216, "insulator_gap_ev": 0.204, "density_g_cm3": 0.037, "optical_permittivity": 0.021}, "partly_crystallised_but_counted_with_the_rest": {"stacks": "0 of 10", "cells_of_the_glass": "0 of 6"}, "definitions": "The barrier for holes is the channel's valence edge less the insulator's, and that for electrons is the insulator's conduction edge less the channel's. By our own rule, the glass's valence edge passes over one filled level for every 20 anions, which in oxides usually puts it 0.2 to 0.7 eV under the highest, and with nitrogen can put it further. Its conduction edge passes over up to as many empty levels that are spread over fewer than ten atoms.", "run_times": ["r²SCAN and HSE06 on the channel's crystal in our DFT code (4 atoms): 11 s on 16 vCPUs (Intel Xeon).", "melt, quench and vibrations of the glass with PET-MAD, 6 runs (116 atoms): 1,085 to 1,237 s each on 4 vCPUs (Intel Xeon).", "r²SCAN relaxation of the glass in our DFT code, 6 runs (116 atoms): 180 to 485 s each on 16 vCPUs (AMD EPYC, Intel Xeon).", "levels of the glass in our DFT code, once with HSE06 and twice with dielectric-dependent PBE0, 6 runs (116 atoms): 208 to 313 s each on 16 vCPUs (AMD EPYC).", "melt and quench of the insulator on the channel with PET-MAD, 10 runs (299 atoms): 1,183 to 1,968 s each on 16 vCPUs (AMD EPYC).", "r²SCAN relaxation of the stack in our DFT code, 10 runs (389 atoms): 320 to 684 s each on 16 vCPUs (AMD EPYC)."]}